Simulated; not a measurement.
{"formula": "ZrNiSn", "space_group": "F-43m", "property": "point defect", "of": {"defect": "Ge on Sn's site"}, "method": {"name": "r²SCAN supercell at one k-point, searched from several starting structures in PBEsol, corrected for its size, and set against HSE06's band edges", "program": "VASP 6.6.1, with our DFT code for the band edges and the permittivity, and pydefect 0.10.1 for the correction"}, "notes": ["An electron that might trap itself beside it wasn't sought. Only the nearest neighbours are listed, so longer bonds may be left out.", "The remaining notes are on the crystal's structure and ground state.", "In an intermetallic compound, boride, carbide or silicide of a transition metal, the gap in r²SCAN can be too wide as well as too narrow."], "caution": "The crystal's structure or ground state is in some doubt; see the notes after the results.", "structure": {"cell": {"a": 6.114}, "sites": [["Zr", "4a", 0, 0, 0], ["Ni", "4c", 0.25, 0.25, 0.25], ["Sn", "4b", 0.5, 0.5, 0.5]], "relaxed_in": "r²SCAN", "starting_structure": "a calculated one from the Materials Project"}, "values": {"host_band_gap_eV": 0.58, "stable_charges": [0], "transition_levels": [], "formation_energy_with_fermi_level_at_valence_band_top_eV": {"0": 0.2}, "formation_energy_with_fermi_level_in_mid_gap_eV": 0.2, "growth_for_these_energies": {"favours_the_defect": "most", "chemical_potentials_from_elements_at_0_K_eV": {"Ge": -0.3, "Sn": 0.0}, "in_equilibrium_with": ["solid ZrNiGe (structure by analogy)"]}}, "ground_state": {"method": "r²SCAN", "program": "our DFT code", "energy_above_hull_meV_per_atom": 0, "magnetic_order": "none"}, "notes_on_the_results": {"notes": ["Charges from +2 to −2 were calculated, in a supercell of 48 atoms whose images lie 10.6 Å apart. There, at one mean-value k-point, away from Γ, VASP relaxed 15 defect structures with PBEsol, and then, with r²SCAN, the best at each charge that the defect held. A relaxation stops, often at its first step in the second functional, once it is predicted to gain under 4 meV more in the first or 8 meV in the second, and that gain is counted. One that runs out of steps may have up to 50 meV left. The size correction (after Kumagai and Oba) uses a static permittivity of 25.", "Aligned by the mean electrostatic potential, HSE06's valence-band top lies 0.13 eV below r²SCAN's, and its conduction-band bottom 0.14 eV below r²SCAN's, whose gap is 0.59 eV with the supercell's settings. These values leave out spin–orbit coupling, which hardly changes the ground state's gap. Unless it is said below, a deep level stays put while those edges move, so its depth changes by that edge's shift.", "The defect is neutral at every Fermi level, with no level in the gap.", "At a charge of 0, it has 4 Ni at 2.59 Å and 6 Zr at 3.01 Å, where Sn had 4 Ni at 2.65 Å and 6 Zr at 3.06 Å.", "The remaining notes are on the crystal's structure and ground state.", "Learned potentials relaxed some other structures of this formula and put them higher, and DFT didn't calculate them, so one may still be lower."], "on_the_method": {"known_error": "This sort of defect wasn't checked systematically, but donors' levels deeper than 0.1 eV were 0.4 eV from measured ones on average, and anion vacancies' 0.6 eV; formation energies were 0.5 eV off for Schottky and Frenkel pairs, nearly all in halides, and a like calculation of neutral oxygen vacancies was 0.8 eV off."}}, "run_times": {"this_property": ["Our DFT code, r²SCAN single point (3 atoms, 6×6×6 k-mesh): 6 s on 4 vCPUs (Intel Xeon Platinum 8259CL).", "Our DFT code, HSE06 single point with band energies (3 atoms, 7×7×7 k-mesh, bands at 2 k-points): 11 s on 16 vCPUs (AMD EPYC).", "Our DFT code, r²SCAN single point with band energies (3 atoms, 7×7×7 k-mesh, bands at 4 k-points): 3 s on 4 vCPUs (AMD EPYC 9R45).", "Our DFT code, r²SCAN DFPT Γ-point phonons, permittivity and Born charges with their ground state (3 atoms, 7×7×7 k-mesh, further k-points of its own for the field's response): 17 s on 4 vCPUs (Intel Xeon Platinum 8488C).", "pydefect, finite-size charge corrections, 12 runs: 2 to 3 s each on 4 vCPUs (Intel Xeon), summing to 25 s.", "Its runs, timed or not, include those on the perfect crystal, and any on an element, but not those behind its hull of competing phases."]}}